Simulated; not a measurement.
{"formula": "CsLaMgI6", "space_group": "P312", "property": "refractive index and optical absorption", "method": {"name": "r²SCAN with spin–orbit coupling, by independent particles, with the shift that would give HSE06's gap without the coupling, and without excitons, local fields or phonons", "program": "dft", "known_error": "In our tests it missed 15 measured gaps of compounds of Tl, Pb or Bi by 0.4 eV on average, mostly too low, and eight refractive indices were 4% too high."}, "notes": ["Each transition is smeared by 0.1 eV, which limits how well an onset is placed.", "r²SCAN misplaces the f levels of La, so the transitions from or to them are unreliable.", "The onsets rest on HSE06's gap, which is too narrow in such halides, and leave out excitons, which lower a real edge and so take back part of that error. In our tests on five, that gap lay from 1.5 eV under the measured edge of absorption to 0.3 above it.", "The remaining notes are on the crystal's structure and ground state.", "The gap of a halide in r²SCAN+rVV10 is typically 25 to 35% too narrow, by our tests.", "With spin–orbit coupling a gap in r²SCAN+rVV10 is usually too narrow, so it needn't be nearer the real one than the gap without."], "values": {"refractive_index_at_long_wavelengths": 1.87, "electronic_permittivity": 3.49, "refractive_index_at_589_nm": 1.93, "refractive_index_at_589_nm_by_polarisation": {"across c": 1.95, "along c": 1.9}, "birefringence_at_long_wavelengths": 0.035, "birefringence_at_589_nm": 0.046, "abbe_number": 19, "onset_of_direct_absorption_at_1_per_μm_eV": 3.94, "onset_above_band_gap_eV": 0.09, "onset_of_direct_absorption_at_10_per_μm_eV": 4.27, "direct_absorption_at_589_nm_per_μm": 0, "efficiency_of_an_ideal_solar_cell_0.5_μm_thick_by_direct_absorption_percent": 0.1}, "structure": {"cell": {"a": 7.886, "c": 8.25}, "sites": [["Cs", "1a", 0, 0, 0], ["La", "1d", "1/3", "2/3", 0.5], ["Mg", "1f", "2/3", "1/3", 0.5], ["I", "6l", 0.3814, 0.0222, 0.7132]], "relaxed_in": "r²SCAN+rVV10", "starting_structure": "a calculated one from the Alexandria database"}, "ground_state": {"method": "r²SCAN+rVV10", "program": "dft", "energy_above_hull_meV_per_atom": 77, "magnetic_order": "none"}, "notes_on_the_results": {"notes": ["Every transition is moved up by 0.55 eV, which without the coupling would make the least direct gap 4.20 eV, as in HSE06. The coupling narrows r²SCAN's least direct gap by 0.35 eV, to 3.30 eV, which the shift makes 3.85 eV. It narrows r²SCAN's band gap by 0.34 eV, and the same change turns the 4.20 eV in HSE06 into 3.85 eV.", "Some polarisation reaches 1 per μm at 3.91 eV, and at 4.08 eV all of them do, a spread of 0.16 eV. By axis, it is first reached at 3.91 eV across c and 4.08 eV along c.", "Up to 11 eV, the mean ε₂, smoothed by 0.1 eV, has peaks of 2.8 at 4.8 eV and 5.0 at 7.2 eV.", "Without the coupling, by the same functional and shift, absorption would reach 1 per μm at 4.20 eV, which is at its band gap of 4.20 eV; the index at 589 nm would be 1.92; the Abbe number would be 19.6; a film's efficiency would be 0.0%."]}, "run_times": {"this_property": ["r²SCAN single point, 2 runs (9 atoms): 26 s (3×3×3 k-mesh) and 26 s (5×5×5 k-mesh) on 4 vCPUs (Intel Xeon).", "r²SCAN single point with band energies, 3 runs (9 atoms, 3×3×3 k-mesh): from 19 s (bands at 17 k-points) to 34 s (bands at 39 k-points) on 4 vCPUs (Intel Xeon), summing to 80 s.", "HSE06 single point with band energies (9 atoms, 3×3×3 k-mesh, bands at 5 k-points): 59 s on 16 vCPUs (Intel Xeon).", "r²SCAN+SOC single point with band energies (9 atoms, 3×3×3 k-mesh, with a search for the band edges over many further k-points): 23 s on 16 vCPUs (Intel Xeon).", "r²SCAN+SOC single point with independent-particle optics (9 atoms, 4×4×4 k-mesh, 12×12×12 k-mesh for the optics, 302 bands): 25 min on 16 vCPUs (Intel Xeon).", "r²SCAN single point with independent-particle optics (9 atoms, 4×4×4 k-mesh, 12×12×12 k-mesh for the optics, 151 bands): 2.1 min on 16 vCPUs (Intel Xeon).", "r²SCAN single point with independent-particle optics (9 atoms, 4×4×4 k-mesh, 151 bands, k·p interpolation between the k-points): 2.2 min on 4 vCPUs (Intel Xeon).", "Together these used 7.8 vCPU-hours."]}}